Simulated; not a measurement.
{"material": "amorphous SiO₂/largely crystalline HfO₂ with an oxide layer of 75% La and 25% Tl", "family": "dipole layers between amorphous silica and largely crystalline hafnia", "design": {"dopant": "Tl", "codopant": "La", "share": 75}, "added_cations_1e14_per_cm2": {"La": 5.44, "Tl": 1.81}, "method": "Learned potentials made this structure. NEP89 quenched the two films, and PET-MAD relaxed them, and then, with every mass set to 25 u, melted the middle of the stack at 5000 K, held it at 3200 K for 4.5 ps, cooled it to 1400 K in 9 ps and then to 100 K, and relaxed it. r²SCAN at 500 eV (PAW, Γ point, dipole correction) then relaxed it for up to 12 steps, towards 0.12 eV/Å. Atoms tagged 0 stayed where the potentials put them, and those tagged 2 moved as one body. The undoped stacks' and crystalline oxides' values were calculated beforehand in the DFT code, with the same PAW files. A threshold shift is the vacuum step of a blank, which is the same stack with a layer of HfO₂, less this stack's.", "check_against_measurements": "This method missed its check: for six elements, differences between mean shifts were 0.32 V off, where 0.25 was allowed and predicting no change gives 0.44. That supports a large change's direction, and not its size. The other quantities are unchecked. No measured shift was compared for Tl.", "limits": "There is no silicon channel, gate metal or fixed charge, and the layer was put at the interface by hand. The potentials have no explicit long-range electrostatics. PET-MAD's energies favour large dipoles more than r²SCAN's do, so it probably exaggerates differences between layers. The slab's free faces can set its gap. The melt's height is fixed by an assumed volume for each oxide, which the added thickness mostly repeats.", "note": "This is one small glass. Its step scatters from glass to glass by 0.6 to 1.2 V, depending on the layer, so only the mean of many is a prediction. A state's shares are as the DFT code divides it among the atoms, and another division would give other shares.", "zero_of_the_shifts": "The blank only adds HfO₂ to HfO₂, which should shift nothing, yet its vacuum step lies 0.26 ± 0.05 V from that of the stack with no layer, for an unknown cause. So the zero of these shifts is unsure by about that much, and those from the blank were mostly more negative than the measured ones.", "threshold_shift_of_all_cells_V": {"mean": -0.825, "standard_error": 0.069, "cells": 127, "mean_from_the_stack_with_no_layer": -0.556}, "r2SCAN": {"vacuum_step_hafnia_less_silica_eV": -1.146, "slab_gap_eV": 3.774, "highest_filled_state_shares": {"Si": 0.01, "O": 0.69, "Hf": 0.02, "Tl": 0.26, "La": 0.02}, "lowest_empty_state_shares": {"Si": 0.01, "O": 0.29, "Hf": 0.06, "Tl": 0.16, "La": 0.47}, "threshold_shift_V": -0.766, "largest_force_left_eV_per_angstrom": 0.599, "dopants": {"La": {"effective_coordination_number": 5.12, "oxygen_bond_angstrom": 2.396, "share_of_its_oxygens_on_Si": 0.46, "share_of_its_oxygens_on_Hf": 0.54}, "Tl": {"effective_coordination_number": 4.53, "oxygen_bond_angstrom": 2.733, "share_of_its_oxygens_on_Si": 0.5, "share_of_its_oxygens_on_Hf": 0.62}}, "Si_O_Si_bridges": 42, "oxygens_on_one_Si": 12, "O_O_bonds": 0}, "structure_from_the_learned_potentials": {"cell_angstrom": [10.5, 10.5, 29.0], "elements": "Si Si O O O O Si Si O Si Si Si O O Si O O O O O Si Si Si O Si Si O O Si Si O Si O O O O O Si Si O O O O O O O O O O O Si O Si O O O Si O O O Si O O O O O O O O Si Si O O O O O O O O Hf Hf O Hf Hf O O Hf O O Hf Hf O O O Hf O O O O O O O Hf O O Hf Hf Hf Hf O O Hf Hf O O O Hf Hf O O O O O O Hf O O Hf Hf O O O O Hf O O Hf O O O Hf O Hf O Tl O La O La O O O O O O La Tl O La O La La", "tags": "010100010111011111010101011000001110111100011011101101011010000110011010122222112222222112211212121211111112222112212221112122121212211111221111111111111111111111", "positions_angstrom": [[0.085, 1.847, 6.089], [1.138, 8.319, 9.177], [5.733, 1.923, 8.752], [0.896, 5.299, 14.241], [9.48, 2.924, 5.458], [9.494, 8.159, 6.029], [8.336, 3.964, 6.085], [1.742, 9.242, 12.002], [6.788, 7.422, 5.8], [6.341, 3.611, 12.264], [6.889, 1.794, 9.893], [6.737, 1.743, 14.442], [6.843, 3.628, 5.51], [3.131, 5.541, 12.98], [4.402, 8.986, 11.008], [4.867, 3.141, 12.475], [5.803, 8.824, 11.923], [3.216, 8.425, 12.12], [8.656, 5.58, 5.981], [6.482, 7.544, 15.136], [0.212, 9.227, 6.38], [10.208, 4.608, 10.596], [4.4, 2.756, 8.357], [9.04, 4.73, 11.733], [8.275, 7.118, 6.461], [8.957, 6.878, 9.377], [1.602, 9.288, 10.374], [4.267, 8.167, 5.018], [3.259, 9.254, 5.768], [3.869, 7.798, 8.136], [1.657, 8.867, 5.657], [5.261, 3.991, 5.771], [5.492, 4.902, 15.17], [6.859, 0.558, 10.964], [1.02, 5.132, 11.373], [4.216, 2.88, 5.146], [7.734, 1.363, 15.631], [4.772, 3.575, 15.772], [6.872, 10.033, 12.204], [3.585, 3.247, 9.613], [1.594, 2.156, 5.54], [10.28, 0.24, 5.893], [2.362, 7.375, 8.564], [4.567, 8.092, 9.616], [4.13, 0.019, 10.765], [8.092, 7.309, 8.081], [8.304, 1.608, 9.139], [7.284, 2.94, 13.474], [6.912, 3.163, 10.801], [3.715, 9.208, 7.339], [8.024, 5.965, 11.922], [8.662, 6.906, 13.1], [5.203, 6.975, 5.697], [6.663, 5.266, 12.479], [8.313, 3.641, 7.666], [8.375, 9.43, 12.463], [9.395, 8.423, 13.254], [0.012, 2.103, 7.691], [10.261, 7.712, 9.804], [4.516, 6.73, 7.137], [3.172, 1.799, 5.817], [5.078, 5.465, 5.072], [3.427, 1.845, 7.428], [9.66, 5.425, 9.285], [10.181, 3.149, 9.922], [3.462, 0.288, 5.261], [4.916, 3.97, 7.384], [6.457, 0.321, 13.609], [5.282, 2.165, 15.073], [9.313, 2.744, 8.559], [1.71, 4.79, 12.879], [0.502, 9.185, 7.999], [0.454, 4.454, 17.991], [4.336, 4.243, 22.169], [1.859, 2.488, 23.927], [4.668, 5.992, 23.981], [9.918, 2.485, 23.982], [1.859, 5.99, 23.928], [5.687, 9.392, 19.945], [9.546, 5.895, 18.506], [3.225, 9.489, 22.454], [7.108, 9.491, 23.926], [5.813, 7.738, 23.556], [0.562, 4.235, 23.557], [4.336, 0.74, 22.17], [1.808, 7.74, 21.968], [0.561, 7.736, 23.555], [2.914, 2.448, 20.362], [5.404, 0.732, 18.296], [0.564, 0.736, 23.557], [8.476, 9.488, 22.454], [8.157, 2.43, 20.25], [8.177, 5.976, 20.252], [9.588, 0.737, 22.169], [1.383, 4.519, 16.041], [7.058, 7.736, 21.968], [5.246, 7.698, 18.167], [1.859, 9.488, 23.927], [1.703, 3.174, 12.898], [7.11, 5.991, 23.928], [2.862, 6.164, 16.407], [0.393, 9.605, 20.064], [7.033, 4.168, 19.823], [3.03, 4.206, 18.494], [8.161, 9.499, 20.392], [1.511, 7.758, 19.93], [1.498, 4.098, 19.797], [3.224, 5.992, 22.454], [5.811, 0.739, 23.556], [4.667, 9.489, 23.981], [7.106, 2.488, 23.926], [4.17, 9.518, 18.483], [9.353, 9.365, 18.745], [9.919, 5.986, 23.979], [1.808, 4.239, 21.971], [2.669, 7.95, 18.27], [8.475, 2.486, 22.455], [8.475, 5.987, 22.454], [4.665, 2.492, 23.982], [8.014, 7.788, 18.224], [0.47, 2.315, 19.497], [10.471, 10.152, 17.26], [9.586, 4.235, 22.17], [5.662, 2.613, 19.978], [3.225, 2.491, 22.454], [7.058, 0.738, 21.97], [8.02, 0.348, 18.224], [5.81, 4.24, 23.557], [4.201, 2.403, 18.664], [7.056, 4.24, 21.971], [0.315, 2.863, 15.825], [1.808, 0.741, 21.969], [9.586, 7.738, 22.167], [6.658, 7.573, 19.75], [3.139, 3.5, 15.695], [2.977, 6.199, 20.201], [6.83, 0.71, 19.846], [2.952, 9.486, 20.311], [4.337, 7.741, 22.167], [9.918, 9.486, 23.981], [1.622, 0.726, 19.913], [0.074, 7.708, 18.408], [3.858, 6.176, 18.35], [5.647, 5.688, 19.528], [10.254, 1.767, 13.463], [9.437, 8.624, 14.842], [4.271, 6.755, 14.393], [2.853, 0.783, 18.31], [6.654, 9.595, 16.229], [8.134, 4.407, 18.09], [5.234, 3.515, 17.329], [9.889, 6.178, 16.436], [0.43, 5.875, 20.069], [0.435, 8.425, 12.664], [1.811, 0.186, 12.661], [0.774, 8.171, 16.245], [2.66, 0.889, 15.322], [4.426, 9.528, 16.421], [3.16, 2.003, 11.425], [7.88, 6.859, 10.596], [9.424, 2.236, 17.478], [7.833, 5.89, 15.304]]}, "structure_after_r2SCAN": {"cell_angstrom": [10.5, 10.5, 29.0], "elements": "Si Si O O O O Si Si O Si Si Si O O Si O O O O O Si Si Si O Si Si O O Si Si O Si O O O O O Si Si O O O O O O O O O O O Si O Si O O O Si O O O Si O O O O O O O O Si Si O O O O O O O O Hf Hf O Hf Hf O O Hf O O Hf Hf O O O Hf O O O O O O O Hf O O Hf Hf Hf Hf O O Hf Hf O O O Hf Hf O O O O O O Hf O O Hf Hf O O O O Hf O O Hf O O O Hf O Hf O Tl O La O La O O O O O O La Tl O La O La La", "tags": "010100010111011111010101011000001110111100011011101101011010000110011010122222112222222112211212121211111112222112212221112122121212211111221111111111111111111111", "positions_angstrom": [[0.085, 1.847, 6.089], [1.127, 8.292, 9.152], [5.733, 1.923, 8.752], [0.651, 4.924, 14.345], [9.48, 2.924, 5.458], [9.494, 8.159, 6.029], [8.336, 3.964, 6.085], [1.716, 9.164, 11.943], [6.788, 7.422, 5.8], [6.264, 3.581, 12.26], [6.888, 1.721, 9.858], [6.826, 1.634, 14.288], [6.843, 3.628, 5.51], [2.827, 5.612, 13.098], [4.4, 8.943, 10.998], [4.804, 3.116, 12.556], [5.816, 8.735, 11.86], [3.205, 8.398, 12.089], [8.656, 5.58, 5.981], [6.273, 7.472, 14.887], [0.212, 9.227, 6.38], [10.121, 4.582, 10.598], [4.4, 2.756, 8.357], [8.885, 4.652, 11.658], [8.275, 7.118, 6.461], [8.942, 6.868, 9.369], [1.611, 9.264, 10.328], [4.267, 8.167, 5.018], [3.259, 9.254, 5.768], [3.869, 7.798, 8.136], [1.657, 8.867, 5.657], [5.261, 3.991, 5.771], [5.144, 4.613, 15.166], [6.935, 0.38, 10.78], [0.86, 5.101, 11.464], [4.216, 2.88, 5.146], [7.868, 1.072, 15.325], [4.631, 3.176, 15.723], [6.896, 9.93, 12.066], [3.603, 3.221, 9.637], [1.594, 2.156, 5.54], [10.28, 0.24, 5.893], [2.362, 7.375, 8.564], [4.568, 8.07, 9.604], [4.166, -0.013, 10.776], [8.092, 7.309, 8.081], [8.313, 1.606, 9.121], [7.253, 2.987, 13.488], [6.84, 3.026, 10.849], [3.715, 9.208, 7.339], [7.944, 5.937, 11.875], [8.637, 6.827, 13.055], [5.203, 6.975, 5.697], [6.569, 5.239, 12.428], [8.313, 3.641, 7.666], [8.379, 9.351, 12.449], [9.398, 8.323, 13.216], [0.012, 2.103, 7.691], [10.257, 7.684, 9.788], [4.516, 6.73, 7.137], [3.172, 1.799, 5.817], [5.078, 5.465, 5.072], [3.427, 1.845, 7.428], [9.63, 5.407, 9.275], [10.174, 3.133, 9.919], [3.462, 0.288, 5.261], [4.916, 3.97, 7.384], [6.404, 0.333, 13.359], [5.457, 1.891, 15.126], [9.313, 2.744, 8.559], [1.534, 4.685, 12.939], [0.502, 9.185, 7.999], [-0.014, 3.92, 17.602], [3.778, 3.562, 21.747], [1.301, 1.807, 23.505], [4.11, 5.312, 23.559], [9.36, 1.805, 23.559], [1.302, 5.309, 23.506], [5.143, 8.787, 19.504], [8.989, 5.34, 18.186], [2.668, 8.809, 22.032], [6.55, 8.81, 23.503], [5.255, 7.058, 23.133], [0.004, 3.554, 23.134], [3.778, 0.06, 21.748], [1.25, 7.06, 21.546], [0.003, 7.055, 23.133], [2.438, 1.844, 19.926], [4.923, 0.118, 17.764], [0.006, 0.055, 23.135], [7.918, 8.808, 22.032], [7.612, 1.759, 19.76], [7.644, 5.283, 19.876], [9.03, 0.056, 21.747], [1.337, 3.652, 15.939], [6.5, 7.055, 21.546], [4.789, 6.988, 17.807], [1.301, 8.807, 23.505], [1.657, 3.078, 12.886], [6.552, 5.31, 23.506], [2.636, 5.432, 16.158], [-0.177, 8.81, 19.898], [6.438, 3.509, 19.354], [2.427, 3.466, 17.946], [7.613, 8.822, 19.955], [1.004, 7.119, 19.522], [0.99, 3.544, 19.438], [2.667, 5.311, 22.032], [5.253, 0.058, 23.134], [4.11, 8.808, 23.559], [6.548, 1.807, 23.504], [3.647, 8.814, 18.074], [8.912, 8.762, 18.422], [9.361, 5.306, 23.557], [1.25, 3.558, 21.549], [2.229, 7.223, 17.886], [7.917, 1.805, 22.033], [7.918, 5.306, 22.032], [4.108, 1.812, 23.56], [7.586, 7.07, 17.918], [-0.029, 1.824, 19.338], [10.203, 10.187, 17.784], [9.028, 3.554, 21.748], [5.115, 1.876, 19.608], [2.668, 1.81, 22.032], [6.5, 0.057, 21.548], [7.505, -0.352, 17.759], [5.253, 3.559, 23.135], [3.646, 1.742, 18.291], [6.498, 3.56, 21.549], [0.252, 2.079, 15.611], [1.25, 0.06, 21.547], [9.029, 7.057, 21.745], [6.186, 6.959, 19.379], [3.088, 2.665, 15.58], [2.417, 5.387, 19.798], [6.302, 0.077, 19.4], [2.384, 8.819, 19.866], [3.779, 7.06, 21.745], [9.36, 8.806, 23.558], [0.959, 0.039, 19.425], [-0.354, 7.176, 17.949], [3.504, 5.421, 18.066], [5.133, 5.112, 19.38], [10.067, 1.67, 12.998], [9.585, 8.482, 14.793], [4.067, 6.777, 14.502], [2.4, 0.1, 17.964], [6.137, 9.554, 15.837], [7.644, 3.823, 17.719], [4.894, 3.232, 17.359], [9.278, 5.658, 16.131], [-0.132, 5.309, 19.714], [0.428, 8.294, 12.57], [1.702, 0.135, 12.554], [0.606, 6.979, 15.783], [1.766, 0.064, 15.229], [3.892, 8.749, 15.998], [3.146, 1.942, 11.434], [7.841, 6.857, 10.567], [9.038, 1.755, 17.299], [7.378, 5.544, 15.083]]}, "run_times": ["melt and quench of 2 cells with the learned potential PET-MAD, 64 runs (162 atoms): 4,202 to 8,250 s each on 4 vCPUs (AMD EPYC).", "r²SCAN relaxation, 127 runs (162 atoms): 141 to 1,299 s each on 16 vCPUs (AMD EPYC, Intel Xeon).", "HSE06 single point, 4 runs (162 atoms): 503 to 770 s each on 16 vCPUs (AMD EPYC, Intel Xeon)."]}